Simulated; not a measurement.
{"series": "K on Bi's site in different crystals", "what_changes": "the host, in order of its band gap", "about": "These values are gathered from the members' own records, and the series may have further members that aren't given here. A pair of members is compared in the methods that have both. The methods disagree on it if two put it in opposite orders, each by more than any stated margin, and it's otherwise too close to tell if one is within that margin. Signs are counted likewise. A percentage is null where the mean size is within the margin. Agreement between methods doesn't show that they're right.", "quantities": [{"quantity": "the acceptor level, at which it turns negative, in eV above the valence-band top", "methods_and_checks": ["Each member is one guest atom in a supercell at one k-point, corrected for the cell's size, and usually by a larger cell in r²SCAN, which in narrow gaps has four. With VASP its structures were searched for in PBEsol and relaxed in r²SCAN, with rVV10 where that is named. The hybrids HSE06 and DD-RSH-CAM, in our DFT code, start mainly from those and from each other's, and r²SCAN's levels are set against HSE06's band edges, so the three aren't independent. Spin–orbit coupling is left out. Where an element has several sites, members may be on different ones. A value that isn't settled is left out, and the members' own records have further doubts. On 104 measured levels r²SCAN was 14% of the gap off on average, which passed our mark. It missed on 3d metals on a site and in Ge. On 105 measured levels HSE06 was 13% of the gap off on average, which passed our mark. It missed on 3d metals on a site, on interstitials and in Ge. On 98 measured levels DD-RSH-CAM was 16% of the gap off on average, which passed our mark. It missed on 3d metals on a site, on interstitials, in Ge, on single acceptors, on interstitial hydrogen and on 3d metals. The tests of the method as it's run here weren't blind: the calculation, and our rules for which values count, were refined after results on those cases had been seen, though nothing was fitted to them. In earlier blind tests against measurement, all three passed our mark on hydrogen and missed it on single donors, and r²SCAN passed it on 3d metals and missed it on single acceptors. A level in the gap is never negative, so the tally of signs says nothing here."], "members": [{"member": "Bi2Se3 (R-3m)", "note": "It is (0/−2) in each method.", "r²SCAN+rVV10": 0.09, "HSE06": 0.22, "DD-RSH-CAM": 0.14}, {"member": "Bi2Te3 (R-3m)", "note": "It is (0/−2) in r²SCAN+rVV10 and HSE06. A hydrogen-like model gives it in DD-RSH-CAM.", "r²SCAN+rVV10": 0.04, "HSE06": 0.11, "DD-RSH-CAM": 0.0}], "agreement": {"margin": 0.05, "all methods": {"on_each_member's_sign": {"agree": 1, "disagree": 0, "too_close_to_tell": 1}, "on_each_pair's_order": {"agree": 0, "disagree": 0, "too_close_to_tell": 1}}, "HSE06 against r²SCAN+rVV10": {"on_each_member's_sign": {"agree": 1, "disagree": 0, "too_close_to_tell": 1}, "on_each_pair's_order": {"agree": 0, "disagree": 0, "too_close_to_tell": 1}, "mean_difference": 0.1, "mean_absolute_difference_as_percent_of_the_mean_size": 153.8, "mean_absolute_difference_in_changes_between_members_as_percent_of_their_mean_size": null}, "DD-RSH-CAM against r²SCAN+rVV10": {"on_each_member's_sign": {"agree": 1, "disagree": 0, "too_close_to_tell": 1}, "on_each_pair's_order": {"agree": 0, "disagree": 0, "too_close_to_tell": 1}, "mean_difference": 0.005, "mean_absolute_difference_as_percent_of_the_mean_size": 69.2, "mean_absolute_difference_in_changes_between_members_as_percent_of_their_mean_size": null}}}, {"quantity": "formation energy from the elements at 0 K, with the Fermi level in mid-gap, in eV", "methods_and_checks": ["The guest comes from its element at 0 K, and any atom that it replaces returns to its own, so no compound limits their chemical potentials. The Fermi level is in the middle of HSE06's gap, and each method has its own lowest charge there. The elements have r²SCAN's structures and magnetic orders in each method, but for weak moments and moves worth under 0.05 eV, and any change that r²SCAN found in a larger supercell is added in each. Unless it's noted otherwise, the r²SCAN and rev-vdW-DF2 values are VASP's, shifted by our DFT code's difference from it on single points in r²SCAN. The HSE06 value comes from the same code and supercells as its levels, with no dispersion forces. The rev-vdW-DF2 value comes from single points in VASP on r²SCAN's structures and spins, at each charge within 0.5 eV of the lowest in r²SCAN. HSE06's and rev-vdW-DF2's formation energies haven't been checked against measurements."], "members": [{"member": "Bi2Se3 (R-3m)", "r²SCAN+rVV10": -0.64, "HSE06": -0.43, "rev-vdW-DF2": -0.36}, {"member": "Bi2Te3 (R-3m)", "r²SCAN+rVV10": -0.81, "HSE06": -0.68, "rev-vdW-DF2": -0.54}, {"member": "SrBi2Ta2O9 (Cmc2_1)", "r²SCAN": 0.12, "HSE06": 0.17, "rev-vdW-DF2": 0.22}], "agreement": {"margin": 0.1, "all methods": {"on_each_member's_sign": {"agree": 3, "disagree": 0}, "on_each_pair's_order": {"agree": 3, "disagree": 0}}, "rev-vdW-DF2 against HSE06": {"on_each_member's_sign": {"agree": 3, "disagree": 0}, "on_each_pair's_order": {"agree": 3, "disagree": 0}, "mean_difference": 0.0867, "mean_absolute_difference_as_percent_of_the_mean_size": 20.3, "mean_absolute_difference_in_changes_between_members_as_percent_of_their_mean_size": 10.6}, "r²SCAN+rVV10 against HSE06": {"on_each_member's_sign": {"agree": 2, "disagree": 0}, "on_each_pair's_order": {"agree": 1, "disagree": 0}, "mean_difference": -0.17, "mean_absolute_difference_as_percent_of_the_mean_size": 30.6, "mean_absolute_difference_in_changes_between_members_as_percent_of_their_mean_size": 32.0}}}]}